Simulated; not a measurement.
{"formula": "MgMn2Ga2", "space_group": "P4/mbm", "property": "relaxed structure and formation energy", "method": {"name": "r²SCAN", "program": "dft", "known_error": "On magnetic metals in our tests, it missed measured formation enthalpies by 0.08 eV per atom and volumes by 2% on average. Its competing phases and elements may have used any of our builds. Put on one zero, their energies agreed within 0.13 meV per atom in nine of ten, but about one magnetic run in fifty ended in another state."}, "notes": ["A learned potential took the relaxation's first steps, and DFT finished it. No distortion of lower symmetry was looked for, except any that an order of spins or orbitals brings, so the crystal may be unstable against one.", "The hull is built from a list of measured and predicted phases of these elements, in the same method. Most of those were relaxed by a learned potential and then loosely by DFT, which in a few left the potential's cell as it was.", "In our tests the cohesive energies of 22 transition metals missed by 0.4 eV per atom on average, and a compound carries its elements' errors in proportion.", "The states at the Fermi level are averaged over about 0.1 eV.", "The formation energy is relative to hcp Mg, antiferromagnetic δ-Mn (lower in r²SCAN than its usual form) and α-Ga.", "Our list of phases has no other structure of this formula, so none was compared.", "r²SCAN can give a metal moments that are too large, or that the real one lacks, and can choose the wrong order.", "r²SCAN's large moments on Mn made several metals' volumes over 5% too large in our tests."], "values": {"formation_energy_eV_per_atom": -0.168, "energy_above_hull_meV_per_atom": 35, "cohesive_energy_eV_per_atom": 2.94, "band_gap_eV": 0.0, "states_at_fermi_level_per_eV_per_atom": 0.22, "unenhanced_sommerfeld_coefficient_mJ_per_K2_per_mol_of_atoms": 0.51, "density_g_per_cm3": 5.77, "volume_Å3_per_atom": 15.75, "magnetic_order": "ferromagnetic", "kind_of_order_is_decided_in_this_method": true, "net_moment_μB_per_formula_unit": 6.72, "dimensions_of_bonding": 3, "is_polar": false, "nearest_neighbours_Å": {"Mn–Ga": 2.53, "Mg–Ga": 2.87}, "neighbours": {"Mg": "4 Ga at 2.87 Å, 2 Mg at 3.00 Å and 8 Mn at 3.06 Å", "Mn": "6 Ga (2 at 2.53 and 4 at 2.67 Å), 2 Mn at 3.00 Å and 4 Mg at 3.06 Å", "Ga": "6 Mn (2 at 2.53 and 4 at 2.67 Å), 3 Ga (1 at 2.54 and 2 at 3.00 Å) and 2 Mg at 2.87 Å"}, "lowest_mixture_of_other_formulas": [{"formula": "MgMnGa", "space_group": "Imma", "share_of_atoms": 0.6, "formation_energy_eV_per_atom": -0.182, "structure_is_from": "our own calculations"}, {"formula": "MnGa", "space_group": "P4/mmm", "share_of_atoms": 0.4, "formation_energy_eV_per_atom": -0.236, "structure_is_from": "the Materials Project"}], "energy_above_that_mixture_meV_per_atom": 35}, "structure": {"cell": {"a": 7.249, "c": 2.998}, "sites": [["Mg", "2a", 0, 0, 0], ["Mn", "4h", 0.1769, 0.6769, 0.5], ["Ga", "4g", 0.3762, 0.8762, 0]], "relaxed_in": "r²SCAN", "before_relaxation": {"source": "a calculated one from the Alexandria database", "space_group": "P4/mbm", "cell": {"a": 7.215, "c": 2.966}, "sites": [["Mg", "2a", 0, 0, 0], ["Mn", "4h", 0.1689, 0.6689, 0.5], ["Ga", "4g", 0.3701, 0.8701, 0]]}}, "run_times": {"relaxation_and_ground_state": ["The learned potential PET-OMat, first guess at the structure, which DFT may not use (10 atoms): 8 s on 4 vCPUs (AMD EPYC).", "r²SCAN single point, 8 runs (spin-polarised): from 9 s (10 atoms, 72 k-points) to 28 s (10 atoms, 550 k-points) on 4 vCPUs (AMD EPYC), summing to 2.4 min.", "r²SCAN single point, 10 runs (spin-polarised): from 8 s (20 atoms, 144 k-points, light settings) to 18 s (40 atoms, 72 k-points, light settings) on 16 vCPUs (AMD EPYC), summing to 2.1 min.", "r²SCAN relaxation, 7 runs (spin-polarised): from 17 s (10 atoms, 252 k-points, 7 steps) to 30 s (20 atoms, 126 k-points, 7 steps) on 16 vCPUs (AMD EPYC), summing to 2.6 min.", "r²SCAN single point with band energies (10 atoms, 576 k-points, bands at 160 k-points, spin-polarised): 23 s on 16 vCPUs (AMD EPYC).", "Together these used 91 vCPU-minutes."]}}